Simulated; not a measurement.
{"formula": "SrCd2", "space_group": "Imma", "property": "orbital make-up of the electronic states", "method": {"name": "r²SCAN, with Löwdin's projections of the states", "program": "our DFT code", "known_error": "In our tests on 61 crystals, our DFT code and VASP agreed within 0.05 eV on a centre and 1 point on a share nine times in ten, but another choice of orbitals often changes a share by 10 to 60% of itself, and typically moves a centre by 0.1 eV, or by 0.3 for an early metal's d and 0.7 for a metal's p."}, "notes": ["Our DFT code projects the states on free atoms' orbitals, made orthogonal by Löwdin's method, and our own script averages over energy, so counts and shares are approximate.", "A shell's centre is the mean energy of the middle 80% of its filled states, over all its element's atoms, and its marks are the means around their 10% and 90% points. Its count includes its share of the bonds, so a formally empty shell has one too.", "In our tests against measurement (in arXiv:1505.05245 and arXiv:2007.11150), r²SCAN put the d states of Zn and Cd 1.6 to 3.2 eV too high.", "Energies are from the Fermi level, and states are counted down to −17 eV. A shell may have gaps between its marks, so its centre is a mean and needn't be a level. Weight in a distant band can pull a mark far out, and the centre too.", "Densities of states are of both spins, and are converged to about 5%, except beside narrow peaks and in dips. Those at the Fermi level are averaged over about 0.1 eV, so beside a steep edge they take in its tail.", "The empty d shell of Sr is projected on for the shares, and not for the counts.", "The d shell of Sr is wide enough to take in part of the neighbours' states, so its weight at the Fermi level can be too high."], "caution": "Some of these results are doubtful; see the notes after them.", "values": {"filled_shells": {"Cd 4d": {"electrons_per_atom": 10.0, "centre_eV": -9.0, "lower_mark_eV": -9.4, "upper_mark_eV": -8.5}}, "states_at_the_fermi_level_per_eV_per_atom": 0.59, "mean_states_per_eV_per_atom_in_ranges_from_the_fermi_level": {"−1.5 to 0 eV": 0.49, "−0.3 to 0 eV": 0.69, "0 to 0.3 eV": 0.59, "0 to 1.5 eV": 0.48}, "shares_at_the_fermi_level_percent": {"Sr 4d": 48, "Cd 4d": 1, "the rest": 51}, "states_at_the_fermi_level_per_eV_per_atom_of_its_element": {"Sr 4d": 0.86, "Cd 4d": 0.005}}, "structure": {"cell": {"a": 5.084, "b": 8.113, "c": 8.447}, "sites": [["Sr", "4e", 0, 0.25, 0.0482], ["Cd", "8h", 0, 0.0585, 0.6643]], "relaxed_in": "r²SCAN", "starting_structure": "a measured one from the Crystallography Open Database"}, "ground_state": {"method": "r²SCAN", "program": "our DFT code", "energy_above_hull_meV_per_atom": 0, "magnetic_order": "none"}, "notes_on_the_results": {"notes": ["Within 1.5 eV of the Fermi level the density of states, per eV and atom and averaged over about 0.1 eV, is highest (0.73) at −0.15 eV. It stays above half of that from −1.08 to +0.97 eV. Within 1.5 eV of the Fermi level it is lowest (0.30) at the lower end of that range.", "The rest of the states lies in shells that aren't named, such as most elements' outer s, or in no orbital, as between the atoms. At the Fermi level it is so large that the named shells are a poor description. Most metals' empty p shells aren't projected on, so their neighbours' counts and shares take in part of that weight."]}, "run_times": {"this_property": ["Our DFT code, r²SCAN single point with density of states, 2 runs (6 atoms, 8×8×8 k-mesh, 15×15×15 k-mesh for the density of states): 23 to 26 s each on 16 vCPUs (AMD EPYC).", "Of these, the runs added for the analysis of the shells (methods run: r²SCAN) used 6.1 vCPU-minutes.", "Of these, the runs added for the analysis of the Fermi level (methods run: r²SCAN) used 6.9 vCPU-minutes.", "A calculation may also rest on runs that weren't added for it."]}}